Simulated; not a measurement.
{"material": "amorphous Ta₀.₇Lu₀.₃O₂.₂ on SiGe", "family": "amorphous insulators on silicon, germanium and other cubic channels", "design": {"channel": "SiGe", "host": "Ta", "guest": "Lu", "share": 0.3, "nitrogen": 0}, "what": "band alignment of amorphous Ta₀.₇Lu₀.₃O₂.₂ and SiGe(001), as the mean of 10 stacks", "method": "A stack is periodic, with two abrupt interfaces on SiGe(001), and has no native oxide, interlayer, hydrogen or fixed charge. The insulator has just enough extra anions to take the electrons of the faces' cut bonds. The channel is an unstrained, ordered cell of eight atoms, and not a random alloy. The insulator was melted and quenched between the faces by the learned potential PET-MAD, with every mass set to 25 u, under restraints that keep the channel whole, its back bonds free of anions, the anions apart and the film unpolarised. Then r²SCAN relaxed it for up to about eight steps at one k-point, with the channel's inner planes held, and lined up the two sides by the potentials at their atoms. The insulator's edges are medians over 5 cells of the glass alone, which PET-MAD quenched and r²SCAN relaxed. They are from PBE0 with 1/ε∞ of exact exchange, in one snapshot of PET-MAD's zero-point and 300 K vibrations. The channel's edges are HSE06's at r²SCAN's lattice, with the valence edge raised as spin–orbit coupling raises r²SCAN's. The code is our DFT code, but for the channel's lattice and spin–orbit shift and the glass's ε∞, which are VASP's. The optical permittivity is from r²SCAN in VASP.", "check_against_measurements": {"summary": "This method failed its check, against internal photoemission from one group on 12 channels and photoemission from seven groups on silicon. Between channels, a change in the insulator's conduction edge over the channel's valence edge was 0.68 eV off (root mean square), where 0.5 was allowed and predicting no change gives 0.70. A change of insulator was 0.69 eV off for electrons, against 0.64, and 0.87 for holes, against 0.92. Without silica, both were about twice as far off as predicting no change. Against internal photoemission, the conduction edges of insulators other than silica lay 0.5 eV too low on silicon, on average, and 0.5 eV too high on germanium. Barriers for holes were 0.7 eV too high on average, and Al₂O₃'s and HfO₂'s on silicon 0.9 to 2.3 eV too high. Nine of the alloy channels weren't compared, SiGe among them. The channel's gap, which the barrier for electrons subtracts, is unchecked, as are the density, the permittivity and the bonds.", "properties": {}}, "caveats": ["The potential feels no long-range field, and it sets where the ions near the interface end up, and so the interface's dipole. Melting eight pairs again in r²SCAN moved their mean barriers by up to 0.7 eV, and the standard errors leave that out.", "A stack has a gap if r²SCAN gives it over 0.3 eV at its one k-point. The others are averaged in, and the mean is unsound if they are the majority.", "By our own rule, a cell is partly crystallised if its cations' strongest Bragg peak is over half a perfect crystal's. Glassy ones have 0.15 to 0.4 of it, and some lie between.", "The hybrid's gaps of these glasses can miss those of real films by about 2 eV either way. Silica's is 9.9 eV against a measured 8.9 (Afanas'ev and Stesmans, 2000)."], "percent_of_stacks_with_a_gap": 100.0, "channel_gap_ev": 0.881, "values": {"electron_barrier_ev": 1.178, "hole_barrier_ev": 3.538, "insulator_gap_ev": 5.597, "density_g_cm3": 7.758, "optical_permittivity": 3.88}, "standard_errors_of_sampling": {"electron_barrier_ev": 0.113, "hole_barrier_ev": 0.115, "insulator_gap_ev": 0.068, "density_g_cm3": 0.08, "optical_permittivity": 0.044}, "standard_deviation_between_stacks_ev": 0.332, "with_the_glass_edges_from": {"r2scan": {"electron_barrier_ev": 0.561, "hole_barrier_ev": 2.573}, "hse06": {"electron_barrier_ev": 0.961, "hole_barrier_ev": 3.285}, "dielectric_dependent_pbe0_at_rest": {"electron_barrier_ev": 1.361, "hole_barrier_ev": 3.696}}, "partly_crystallised_but_counted_with_the_rest": {"stacks": "0 of 10", "cells_of_the_glass": "0 of 5"}, "definitions": "The barrier for holes is the channel's valence edge less the insulator's, and that for electrons is the insulator's conduction edge less the channel's. By our own rule, the glass's valence edge passes over one filled level for every 20 anions, which in oxides usually puts it 0.2 to 0.7 eV under the highest, and with nitrogen can put it further. Its conduction edge passes over up to as many empty levels that are spread over fewer than ten atoms.", "run_times": ["r²SCAN and HSE06 on the channel's crystal in our DFT code (8 atoms): 40 s on 16 vCPUs (AMD EPYC).", "melt, quench and vibrations of the glass with PET-MAD, 5 runs (96 atoms): 981 to 3,598 s each on 4 vCPUs (AMD EPYC, Intel Xeon).", "r²SCAN relaxation of the glass in our DFT code, 5 runs (96 atoms): 207 to 606 s each on 16 vCPUs (AMD EPYC, Intel Xeon).", "levels of the glass in our DFT code, once with HSE06 and twice with dielectric-dependent PBE0, 5 runs (96 atoms): 291 to 704 s each on 16 vCPUs (AMD EPYC, Intel Xeon).", "melt and quench of the insulator on the channel with PET-MAD, 10 runs (219 atoms): 539 to 1,274 s each on 16 vCPUs (Intel Xeon).", "r²SCAN relaxation of the stack in our DFT code, 10 runs (219 atoms): 203 to 470 s each on 16 vCPUs (AMD EPYC, Intel Xeon).", "melt, quench and vibrations of the glass with PET-MAD, with no result as it passed its time limit: 14,404 s on 4 vCPUs (Intel Xeon)."]}